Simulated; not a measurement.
{"formula": "NiSbS", "space_group": "Pmn2_1", "property": "magnetic ground state among collinear orders", "method": {"name": "r²SCAN", "program": "dft", "known_error": "On metals of V to Ni other than oxides and halides in our tests, it told rightly whether a magnet has a net moment or is an antiferromagnet in 82 of 96, made strong magnets' net moments 14% too large on average, and gave moments to 13 of 22 that have no magnetic order. Its competing phases and elements may have used any of our builds. Put on one zero, their energies agreed within 0.13 meV per atom in nine of ten, but about one magnetic run in fifty ended in another state."}, "notes": ["The moments are spins alone, and a site's is that within a sphere whose radius is about 0.4 of its atom's shortest bond.", "The values with spin–orbit coupling rest on a further run, with no atom moved and the spins started along c. All the others leave it out.", "Moments that are too large can reverse the polarisation's sign, as they do in iron.", "In our tests r²SCAN made most magnetic metals' net moments too large, a few by over half. A weak moment can be several times too large, and even a large one may not be real."], "caution": "Some of these results are doubtful; see the notes after them.", "structure": {"cell": {"a": 3.7, "b": 4.934, "c": 5.945}, "sites": [["Ni", "2a", 0, 0.2185, 0], ["Sb", "2a", 0, 0.4591, 0.3774], ["S", "2a", 0, 0.0453, 0.6334]], "relaxed_in": "r²SCAN", "starting_structure": "a calculated one from the Alexandria database"}, "values": {"magnetic_order": "ferromagnetic", "kind_of_order_is_decided_in_this_method": true, "net_moment_μB_per_formula_unit": 0.48, "magnetisation_T": 0.1, "site_moments_μB": {"Ni": 0.43, "S": 0.07}, "spin_polarisation_at_fermi_level_percent": -22, "with_spin_orbit": {"sizes_of_spin_moments_μB": {"Ni": 0.49}, "net_spin_moment_μB_per_formula_unit": 0.57}, "without_it_on_the_same_k_points": {"sizes_of_spin_moments_μB": {"Ni": 0.5}, "net_spin_moment_μB_per_formula_unit": 0.57}, "list_of_orders": [{"order": "parallel spins", "energy_meV_per_magnetic_atom": 0}, {"order": "spins opposed in none of the Ni–Ni pairs at 3.70 Å, all at 4.11 Å and all at 4.93 Å (0.3 μB on Ni)", "energy_meV_per_magnetic_atom": 5.2}, {"order": "spins opposed in half of the Ni–Ni pairs at 3.70 Å, 3/4 at 4.11 Å and all at 4.93 Å (0.2 μB on only half of the Ni)", "energy_meV_per_magnetic_atom": 7.2}, {"order": "spins opposed in all of the Ni–Ni pairs at 3.70 Å, half at 4.11 Å and all at 4.93 Å (0.2 μB on Ni)", "energy_meV_per_magnetic_atom": 10.1}]}, "ground_state": {"method": "r²SCAN", "program": "dft", "energy_above_hull_meV_per_atom": 7}, "notes_on_the_results": {"notes": ["By their coarse meshes of k-points, the list's energies can be several meV off.", "The polarisation is averaged over about 0.1 eV, and is negative since it favours the minority spin.", "The crystal lies 7 meV per atom above another structure of this formula, a measured one (COD 9012259) in space group P2_13.", "DFT often gives a metal weak moments that the real one lacks, so this one's may not be real.", "This is the lowest state found from 12 collinear starts. The list's distances and energies, per Ni, are from rougher runs with fewer k-points, on the structure relaxed from parallel spins. With the two compared states relaxed and with the full k-points, the best other state lies 6.0 meV per Ni higher. The list leaves out further states, from +10.9 up."]}}